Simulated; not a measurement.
{"formula": "FeRh6Zn5", "space_group": "Immm", "property": "altermagnetism and spin splitting", "method": {"name": "r²SCAN", "program": "dft", "known_error": "Its classing of a given order agreed with a second analysis for all 137 antiferromagnets in our tests, so it is as sure as the calculated order and structure."}, "notes": ["In the calculated order, spins are parallel out to 4.22 Å, and opposed in all of the Fe–Fe pairs at 5.96 Å and in 2/3 at 7.31 Å. The real crystal's pattern can be another.", "The remaining notes are on the crystal's structure and ground state.", "r²SCAN puts the magnetic metals Cr, Fe and Co too low in energy beside many of their compounds, so one that has been made can seem unstable, most of all where that element is among its competing phases.", "r²SCAN can give a metal moments that are too large, or that the real one lacks, and can choose the wrong order."], "values": {"is_altermagnet": false, "largest_spin_moment_within_a_sphere_μB": 3.43}, "structure": {"cell": {"a": 4.22, "b": 5.959, "c": 12.671}, "sites": [["Fe", "2a", 0, 0, 0], ["Rh", "4h", 0, 0.2512, 0.5], ["Rh", "8l", 0, 0.2493, 0.1653], ["Zn", "2d", 0.5, 0, 0.5], ["Zn", "4i", 0, 0, 0.3325], ["Zn", "4j", 0.5, 0, 0.1665]], "relaxed_in": "r²SCAN", "starting_structure": "a calculated one from the Alexandria database"}, "ground_state": {"method": "r²SCAN", "program": "dft", "energy_above_hull_meV_per_atom": 4, "magnetic_order": "antiferromagnetic"}, "notes_on_the_results": {"notes": ["It isn't an altermagnet, since a translation takes one spin's atoms to the other's, which makes the two spins' bands the same at every k-point. None of the orders that were searched is one."]}}